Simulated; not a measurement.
{"formula": "NiPd3", "space_group": "I4/mmm", "property": "band gap", "method": {"name": "HSE06, without phonons or spin–orbit coupling", "program": "dft", "known_error": "In our tests HSE06 closed several narrow gaps, of up to 0.3 eV, and an optical one of 0.75 eV. A zero can also be false where the real crystal has a lower symmetry."}, "notes": ["The remaining notes are on the crystal's structure and ground state.", "r²SCAN can give a metal moments that are too large, or that the real one lacks, and can choose the wrong order."], "values": {"band_gap_eV": 0.0}, "structure": {"cell": {"a": 3.829, "c": 7.647}, "sites": [["Ni", "2a", 0, 0, 0], ["Pd", "2b", 0, 0, 0.5], ["Pd", "4d", 0, 0.5, 0.25]], "relaxed_in": "r²SCAN", "starting_structure": "a calculated one from the Alexandria database"}, "ground_state": {"method": "r²SCAN", "program": "dft", "energy_above_hull_meV_per_atom": 44, "band_gap_eV": 0.0, "magnetic_order": "ferromagnetic"}, "notes_on_the_results": {"notes": ["Neither spin has a gap at the Fermi level in HSE06.", "The remaining notes are on the crystal's structure and ground state.", "The crystal lies 44 meV per atom above another structure of this formula, one built by analogy with a form of NiPdPt₂, in space group P4/mmm."]}, "run_times": {"this_property": ["HSE06 single point with band energies (4 atoms, 245 k-points, bands at 11 k-points, spin-polarised): 86 min on 16 vCPUs (AMD EPYC).", "HSE06 single point (4 atoms, 245 k-points, spin-polarised): 53 min on 16 vCPUs (AMD EPYC).", "Together these used 37 vCPU-hours."]}}